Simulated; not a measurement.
{"formula": "PtAg6", "space_group": "R-3m", "property": "optical response and colour of a metal", "method": {"name": "r²SCAN", "program": "dft", "known_error": "In our tests on 21 metals, its reflectance near 633 nm missed the measured one by 4 percentage points in the median, but by 19 to 28 in copper, TiN and AuAl₂, and in an earlier test by 38 in VN."}, "notes": ["The spectrum is that of independent particles, without local fields or spin–orbit coupling. The free electrons' damping isn't calculated, but taken as 0.1 eV. The transitions between bands are smeared by 0.1 eV, and their lifetimes, which would smooth peaks and dips, are left out.", "A reflectance is a flat surface's at normal incidence, and the colour is that of its mirror reflection in daylight. They and ε are means over polarisations. The film is free-standing and has that mean ε, and the sunlight is AM1.5G. The sphere is far smaller than the wavelength, and a value for a range is a mean over photon energy.", "r²SCAN puts the filled d bands of Ag too high, so any transitions from them begin too low, in a true metal by some tenths of an eV.", "The lowest plasmon is taken as the first energy at which ε₁ rises through zero with an ε₂ under 2, or under 5 if that zero is sharp."], "structure": {"cell": {"a": 4.581, "c": 19.658}, "sites": [["Pt", "3a", 0, 0, 0], ["Ag", "6c", 0, 0, 0.1415], ["Ag", "6c", 0, 0, 0.2853], ["Ag", "6c", 0, 0, 0.4272]], "relaxed_in": "r²SCAN", "starting_structure": "a calculated one from the Alexandria database"}, "values": {"unscreened_plasma_energy_of_free_electrons_eV": 6.94, "least_unscreened_plasma_energy_over_polarisations_eV": 6.87, "polarisation_of_plasmon_and_onset": "none, as they are those of the mean ε", "lowest_plasmon_eV": null, "interband_onset_eV": null, "reflectance_percent": {"450 nm": 62, "550 nm": 66, "633 nm": 72, "650 nm": 74}, "permittivity_at_633_nm": {"ε1": -12, "ε2": 9.0}, "interband_ε2": {"0.5 eV": 113, "0.75 eV": 31, "1 eV": 13, "1.25 eV": 7.9, "1.5 eV": 7.4, "2 eV": 8.3, "3 eV": 5.2, "5 eV": 3.5}, "plasmonic_quality_−ε1/ε2_at_633_nm": 1.3, "colour_CIELAB": {"L*": 85, "a*": 3, "b*": 4, "C*": 5}, "sunlight_absorbed_by_an_opaque_piece_percent": 22, "daylight_through_a_10_nm_film_percent": 39, "width_of_hyperbolic_range_eV": 0.0, "absorption_of_a_small_sphere_in_water_um2_per_um3": {"400 to 700 nm": 29, "700 to 1350 nm": 2.7}, "mean_interband_ε2_from_800_to_2500_nm": 25}, "ground_state": {"method": "r²SCAN", "program": "dft", "energy_above_hull_meV_per_atom": 49, "magnetic_order": "none"}, "notes_on_the_results": {"notes": ["The free electrons' plasma energy is 6.94 eV (7.0 across c and 6.9 along c). The mean ε₁ first rises through zero at 5.76 eV, but with an ε₂ of 3.0 that is too damped to count as a plasmon. With such a loss a zero counts only if its width is under a fifth of its energy, and this one's width is more than that energy. The mean ε has no plasmon up to 24 eV.", "The mean ε₂ of the transitions between bands is already over 1 at 0.3 eV, the lowest energy that is looked at, so no onset is given.", "At 633 nm, depending on the polarisation, it reflects 74% across c and 70% along c, a contrast of 3 points by the unrounded values.", "The absorption of a small sphere of it in water has no strong, clear peak between 0.5 and 5 eV, but rises to 91 μm² per μm³ by 5 eV. The sphere's plasmon needs ε₁ near −3.5 and a small ε₂.", "From 5.71 eV to 5.94 eV, ε₁ is negative for one polarisation and positive for another. But to count as hyperbolic it has to be larger in size than ε₂ in both, and no such range is 0.05 eV wide. Within that stretch it comes nearest at 5.80 eV, where ε is 0.08 + 2.9i across c and −0.08 + 3.1i along c."]}, "run_times": {"this_property": ["r²SCAN single point with independent-particle optics (7 atoms, 500 k-points, 109 bands, k·p interpolation between the k-points): 33 s on 4 vCPUs (AMD EPYC)."]}}